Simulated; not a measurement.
{"formula": "SrAg2CuF6", "space_group": "P2_1/c", "property": "effective masses", "method": {"name": "r²SCAN without spin–orbit coupling or phonons, as the bare bands' conductivity masses, averaged over each edge's carriers at 300 K", "program": "The DFT code and BoltzTraP2 26.3.1"}, "notes": ["A carrier's mass is the harmonic mean over directions.", "The distance to the next band is the least at one k-point, among the states within 0.1 eV of the edge.", "A density-of-states mass is that of one band with both spins which would hold as many carriers.", "Spin–orbit coupling splits a degenerate valence top, and can make the holes' density-of-states mass lighter.", "The moments are held in their order, which a real crystal may have lost at 300 K. Another order, even of nearly the same energy, can halve or double a heavy mass.", "Values are capped at 50 mₑ. A heavier mass is only rough, and the interpolation's noise can make it far too light.", "Coordinates of k are in the reciprocal axes of the conventional cell.", "The remaining notes are on the crystal's structure and ground state.", "r²SCAN can choose the wrong magnetic order, or give one to a crystal that really has none."], "caution": "Some of these results are doubtful; see the notes after them.", "structure": {"cell": {"a": 5.783, "b": 5.82, "c": 10.099, "beta": 120.03}, "sites": [["Ag", "4e", 0.2803, 0.0501, 0.759], ["Sr", "2a", 0, 0, 0], ["Cu", "2d", 0.5, 0, 0.5], ["F", "4e", 0.1259, 0.0695, 0.2616], ["F", "4e", 0.3093, 0.6857, 0.0699], ["F", "4e", 0.3975, 0.2308, 0.07]], "relaxed_in": "r²SCAN", "starting_structure": "a calculated one from the Alexandria database"}, "values": {"electron_mass_mₑ": 13, "electron_masses_by_direction_mₑ": {"along b": 7.8, "along a": 9.8, "normal to the ab plane": "over 50"}, "electron_density_of_states_mass_mₑ": 11, "effective_density_of_conduction_states_at_300_K_per_cm3": 8.7e+20, "conduction_bottom_at": "zone-boundary point k = (0.5, 0.5, −0.5)", "distance_to_the_next_conduction_band_of_its_spin_eV": 0.0, "distance_to_the_conduction_bottom_of_the_other_spin_eV": 0.69, "hole_mass_mₑ": 16, "hole_masses_by_direction_mₑ": {"at 17° from the normal to the ab plane": 13, "along b": 16, "at 17° from a": 23}, "hole_density_of_states_mass_mₑ": 9.6, "effective_density_of_valence_states_at_300_K_per_cm3": 7.5e+20, "valence_top_at": "zone-boundary point k = (0, 0.5, 0.5)", "distance_to_the_next_valence_band_of_its_spin_eV": 0.0, "distance_to_the_valence_top_of_the_other_spin_eV": 0.2}, "ground_state": {"method": "r²SCAN", "program": "dft", "energy_above_hull_meV_per_atom": 72, "magnetic_order": "ferromagnetic", "kind_of_order_is_decided_in_this_method": false}, "notes_on_the_results": {"notes": ["Electrons, whose edge lies at the zone-boundary point k = (0.5, 0.5, −0.5): 7.82 mₑ along b, 9.85 along a and 230 normal to the ab plane, with a harmonic mean of 12.8. Their density-of-states mass, that of one band with both spins which would hold as many carriers as all their valleys do, is 10.7 mₑ. Two bands of one spin meet at the edge, to within 5 meV. The other spin's edge lies about 0.69 eV higher.", "Two bands of one spin meet at the valence top, to within 5 meV.", "HSE06 puts the conduction bottom at Γ, so the electrons' masses may differ from these.", "HSE06 puts the valence top at zone-boundary point k = (0.5, 0, 0), so the holes' masses may differ from these.", "The gap of these bands, 1.43 eV, is well under HSE06's, 3.78, but HSE06 can overstate the gaps of such compounds, so either may be the nearer.", "The remaining notes are on the crystal's structure and ground state.", "The magnetic order is undecided, since the lowest states are too close to rank with confidence.", "The gap depends on the order: in r²SCAN and on the same k-points, another state, with opposed spins and no net moment, has a gap that is 0.08 eV wider.", "Without a U, the gap in r²SCAN of a compound with moments on an open d shell can be several times too narrow."], "on_the_method": {"known_error": "We have no test on magnets or on bands as narrow as its electrons' and holes', whose masses depend strongly on the functional, and whose real carriers often hop as small polarons."}}, "run_times": {"this_property": ["r²SCAN single point with band energies, 4 runs (20 atoms, 160 k-points, spin-polarised): from 26 s (bands at 53 k-points) to 61 s (bands at 320 k-points) on 16 vCPUs (AMD EPYC), summing to 3.4 min.", "BoltzTraP2, band interpolation and Boltzmann transport (20 atoms, 12 bands, 305 irreducible k-points): 7 s on 4 vCPUs (AMD EPYC).", "Together these used 54 vCPU-minutes."]}}